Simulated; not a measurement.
{"formula": "MgInGaSn", "space_group": "F-43m", "property": "Bader charges", "method": {"name": "r²SCAN, with Bader's analysis of the density", "program": "our DFT code", "known_error": "In our tests on over 100 crystals, our DFT code's and VASP's mean charges of an element differed by 0.01 e in the median, and by about 0.3 e at most, in perchlorates, where our DFT code's match a calculation with all the electrons."}, "notes": ["A Bader charge is not an oxidation state: in a salt it's usually smaller, and in an alloy it also counts how the atoms share the space.", "Our own script averages the atoms' charges, and gives any maximum of the density on a bond between two like atoms of a non-metal or metalloid to those atoms.", "Electrons between the atoms, as in an electride, count as an atom's unless the density has a maximum there.", "The values leave out spin–orbit coupling.", "The remaining notes are on the crystal's structure and ground state.", "r²SCAN puts grey tin, the reference for Sn, about 0.1 eV per atom too far below white tin, the metal (against the real difference in Mehl et al., arXiv:2010.07168). So a metal's formation energy can be about 0.1 eV too high for each Sn atom, as our fit to measured intermetallics also finds, with a wide scatter. That changes its energy above the hull only where elemental Sn is a competing phase."], "structure": {"cell": {"a": 7.196}, "sites": [["Mg", "4a", 0, 0, 0], ["In", "4c", 0.25, 0.25, 0.25], ["Ga", "4b", 0.5, 0.5, 0.5], ["Sn", "4d", 0.75, 0.75, 0.75]], "relaxed_in": "r²SCAN", "starting_structure": "a calculated one from the Alexandria database"}, "values": {"mean_charges_e": {"Mg": 1.42, "In": -0.44, "Ga": -0.12, "Sn": -0.85}, "mean_basin_volumes_Å3": {"Mg": 8.4, "In": 29.3, "Ga": 21.7, "Sn": 33.7}}, "ground_state": {"method": "r²SCAN", "program": "our DFT code", "energy_above_hull_meV_per_atom": 181, "magnetic_order": "none"}, "run_times": {"this_property": ["Our DFT code, r²SCAN single point with Bader charges (4 atoms, 13×13×13 k-mesh): 11 s on 4 vCPUs (AMD EPYC)."]}}